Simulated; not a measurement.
{"formula": "SrCaSmBiO6", "space_group": "P-1", "property": "effective masses", "method": {"name": "r²SCAN without spin–orbit coupling or phonons, as the bare bands' conductivity masses, averaged over each edge's carriers at 300 K", "program": "Our DFT code and BoltzTraP2 26.3.1", "known_error": "We have no test with 4f electrons in the core, and in our tests against HSE06 with spin–orbit coupling, r²SCAN's mean masses were 8% off for the electrons of 12 semiconductors and 13% off for the holes of nine, which were mostly too light."}, "notes": ["A carrier's mass is the harmonic mean over directions.", "The distance to the next band is the least at one k-point, among the states within 0.1 eV of the edge.", "Real 4f levels, which are left out, can lie within the gap, and then take the place of a band edge.", "Coordinates of k are in the reciprocal axes of the conventional cell.", "The remaining notes are on the crystal's structure and ground state.", "Sm is calculated as trivalent, with its 4f electrons held in the core, so their moment and levels are left out. Its PAW file is pslibrary's, regenerated with an added f projector that was set by agreement with VASP.", "Sm's empty 4f level may really lie below the conduction band, and narrow the gap.", "The gap in r²SCAN is usually too narrow, unless a real 4f level lies inside it.", "The ground state's values with spin–orbit coupling are our DFT code's without it, plus the changes that VASP finds in r²SCAN, since our DFT code can't add it with our PAW files that hold 4f electrons in the core."], "caution": "The crystal's structure or ground state is in some doubt; see the notes after the results.", "values": {"electron_mass_mₑ": 0.64, "electron_masses_by_direction_mₑ": {"at 6° from [011]": 0.58, "at 25° from [11−1]": 0.59, "at 19° from a": 0.79}, "electron_density_of_states_mass_mₑ": 0.64, "effective_density_of_conduction_states_at_300_K_per_cm3": 1.3e+19, "conduction_bottom_at": "Γ", "distance_to_the_next_conduction_band_eV": 0.07, "hole_mass_mₑ": 2.8, "hole_masses_by_direction_mₑ": {"along [1−11]": 1.7, "along [1−1−1]": 2.4, "at 3° from [110]": 23}, "hole_density_of_states_mass_mₑ": 5.0, "effective_density_of_valence_states_at_300_K_per_cm3": 2.8e+20, "valence_top_at": "zone-boundary point k = (0, 0.5, −0.5)", "distance_to_the_next_valence_band_eV": 0.02}, "structure": {"cell": {"a": 5.832, "b": 6.036, "c": 8.395, "alpha": 90.04, "beta": 89.81, "gamma": 89.88}, "sites": [["Sr", "2i", 0.0113, 0.5526, 0.2481], ["Ca", "2i", 0.4856, 0.0489, 0.251], ["Sm", "1a", 0, 0, 0], ["Sm", "1h", 0.5, 0.5, 0.5], ["Bi", "1b", 0, 0, 0.5], ["Bi", "1e", 0.5, 0.5, 0], ["O", "2i", 0.1234, 0.0366, 0.7365], ["O", "2i", 0.1841, 0.2873, 0.4416], ["O", "2i", 0.2051, 0.3138, 0.046], ["O", "2i", 0.292, 0.8136, 0.4359], ["O", "2i", 0.322, 0.7935, 0.0675], ["O", "2i", 0.4004, 0.5645, 0.7629]], "relaxed_in": "r²SCAN", "starting_structure": "a calculated one from the Materials Project"}, "ground_state": {"method": "r²SCAN", "program": "our DFT code", "energy_above_hull_meV_per_atom": 14, "magnetic_order_without_4f_moments": "none"}, "notes_on_the_results": {"notes": ["The remaining notes are on the crystal's structure and ground state.", "Learned potentials relaxed some other structures of this formula and put them higher, and DFT didn't calculate them, so one may still be lower."]}, "run_times": {"this_property": ["Our DFT code, r²SCAN single point with band energies, 5 runs (20 atoms, 36 k-points): from 23 s (bands at 98 k-points) to 57 s (bands at 320 k-points) on 16 vCPUs (Intel Xeon), summing to 2.8 min.", "BoltzTraP2, band interpolation and Boltzmann transport (20 atoms, 11 bands, 618 irreducible k-points): 8 s on 4 vCPUs (Intel Xeon).", "Together these used 45 vCPU-minutes."]}}